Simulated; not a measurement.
{"formula": "Ba2Cu3VS6", "space_group": "C2/c", "property": "phonon spectrum", "method": {"name": "harmonic phonons by finite displacements in r²SCAN", "program": "The DFT code for the forces and phonopy 4.13 for the interpolation, with our own scripts for the force constants and sums", "known_error": "In our tests of r²SCAN on insulators without moments, the highest optical frequency at Γ, without any longitudinal shift, was typically 1.3% from the measured one (91 crystals) and the entropy at 298 K 1.2% (62), with nine in ten within about 6 and 4%, but one soft polar mode was 30% too low."}, "notes": ["The force constants are from frozen waves at 6 distinct wavevectors, on a superlattice that is at least 17 Å across.", "The LO–TO splitting is from Born charges and ε∞ found by perturbation theory with r²SCAN.", "The optical frequencies at Γ are without the shift of the longitudinal modes.", "The sums over the modes are given whether or not the crystal survives to each temperature, and leave out anharmonicity and thermal expansion.", "An instability between the calculated wavevectors could be missed, as could a weak one to a uniform strain.", "The Debye temperature is that of a Debye spectrum with the same mean frequency, and can lie far from the usual one, which rests on the sound waves.", "The dispersion's lines are in the reciprocal axes of the conventional cell, and run from Γ up to the wave that doubles the primitive cell. A point with * is interpolated, which is least sure for the lowest branches, and can make a real mode imaginary. At ζ = 0 the longitudinal modes have their shift for that direction.", "Wavevectors q are in the reciprocal axes of the conventional cell.", "The remaining notes are on the crystal's structure and ground state.", "r²SCAN puts Cu's and Ag's filled d levels too high, so such a compound's gap is typically 0.6 to 1.1 eV too narrow, and can close."], "caution": "Some of these results are doubtful; see the notes after them.", "structure": {"cell": {"a": 15.148, "b": 8.961, "c": 10.634, "beta": 133.05}, "sites": [["Ba", "8f", 0.1819, 0.0334, 0.0571], ["Cu", "4e", 0, 0.6651, 0.25], ["Cu", "8f", 0.0103, 0.3348, 0.508], ["V", "4e", 0, 0.3609, 0.25], ["S", "8f", 0.1139, 0.5005, 0.9812], ["S", "8f", 0.1214, 0.1871, 0.7399], ["S", "8f", 0.1209, 0.2268, 0.2554]], "relaxed_in": "r²SCAN", "starting_structure": "a calculated one from the Materials Project"}, "values": {"has_imaginary_modes": null, "highest_frequency_cm-1": 499, "optical_frequencies_at_gamma_cm-1": [40, 44, 44, 45, 52, 53, 54, 54, 56, 62, 65, 70, 75, 75, 79, 80, 84, 85, 85, 88, 89, 91, 92, 94, 96, 103, 109, 113, 116, 118, 118, 134, 138, 145, 148, 156, 169, 185, 186, 188, 206, 223, 227, 229, 230, 233, 239, 240, 247, 255, 258, 260, 266, 268, 282, 282, 285, 324, 325, 328, 329, 401, 405, 451, 456, 467, 474, 487, 489], "highest_longitudinal_frequency_at_gamma_cm-1": 499, "frequencies_at_zone_boundary_cm-1": {"q = (1, 0, 0)": [14, 34, 46, 46, 47, 50, 53, 53, 53, 58, 59, 63, 63, 66, 68, 70, 76, 77, 79, 79, 81, 84, 86, 87, 91, 92, 94, 98, 101, 105, 113, 119, 120, 126, 137, 141, 144, 156, 162, 163, 183, 185, 191, 205, 220, 225, 228, 229, 239, 240, 242, 246, 252, 255, 262, 264, 270, 281, 284, 288, 324, 326, 328, 330, 403, 404, 448, 456, 470, 472, 492, 493], "q = (1, 0, 1/2)": [28, 28, 39, 39, 47, 47, 52, 52, 57, 57, 61, 61, 66, 66, 72, 72, 75, 75, 78, 78, 80, 80, 91, 91, 92, 92, 94, 94, 106, 106, 115, 115, 124, 124, 137, 137, 147, 147, 161, 161, 187, 187, 196, 196, 226, 226, 229, 229, 236, 236, 249, 249, 252, 252, 263, 263, 274, 274, 286, 286, 325, 325, 328, 328, 403, 403, 454, 454, 470, 470, 494, 494], "q = (1/2, 1/2, 0)": [28, 35, 38, 45, 46, 48, 49, 51, 55, 56, 58, 61, 64, 69, 70, 72, 73, 75, 76, 80, 85, 87, 87, 91, 92, 92, 96, 100, 103, 105, 109, 121, 122, 124, 137, 138, 145, 149, 159, 164, 182, 187, 190, 205, 220, 225, 230, 237, 237, 239, 239, 249, 253, 253, 259, 267, 268, 282, 283, 286, 327, 327, 329, 330, 403, 404, 450, 457, 468, 476, 489, 492], "q = (1/2, 1/2, 1/2)": [28, 38, 41, 42, 45, 45, 49, 49, 55, 57, 60, 62, 64, 65, 70, 73, 76, 77, 78, 80, 81, 87, 88, 89, 91, 93, 96, 97, 103, 104, 110, 116, 121, 126, 137, 140, 144, 146, 160, 163, 187, 188, 193, 195, 226, 228, 229, 231, 235, 237, 247, 249, 250, 252, 263, 264, 274, 274, 285, 286, 326, 327, 328, 329, 402, 405, 453, 456, 470, 473, 490, 492], "q = (0, 0, 1/2)": [33, 33, 35, 35, 48, 48, 51, 51, 54, 54, 56, 56, 70, 70, 72, 72, 74, 74, 78, 78, 85, 85, 88, 88, 92, 92, 94, 94, 105, 105, 115, 115, 120, 120, 139, 139, 144, 144, 163, 163, 188, 188, 192, 192, 226, 226, 230, 230, 237, 237, 249, 249, 252, 252, 263, 263, 274, 274, 286, 286, 326, 326, 329, 329, 404, 404, 456, 456, 472, 472, 489, 489]}, "dispersion_cm-1": {"(ζ, 0, 0)": {"ζ = 0": [0, 0, 0, 40, 44, 44, 45, 53, 53, 54, 54, 56, 65, 69, 75, 75, 79, 80, 84, 84, 85, 88, 89, 90, 91, 94, 95, 96, 106, 109, 116, 118, 118, 122, 134, 138, 145, 148, 158, 169, 186, 186, 188, 206, 223, 227, 229, 233, 233, 239, 240, 247, 255, 258, 260, 266, 268, 282, 282, 285, 324, 325, 328, 332, 401, 405, 453, 456, 467, 474, 489, 491], "ζ = 1/2*": [22, 28, 37, 39, 44, 45, 48, 51, 55, 56, 58, 60, 63, 67, 74, 76, 77, 79, 81, 81, 81, 85, 86, 89, 92, 92, 95, 98, 104, 105, 114, 118, 119, 125, 136, 140, 145, 152, 160, 166, 183, 186, 190, 206, 221, 225, 229, 230, 236, 240, 240, 246, 254, 256, 261, 265, 269, 282, 283, 287, 324, 326, 328, 332, 403, 404, 450, 456, 468, 473, 491, 492], "ζ = 1": [14, 34, 46, 46, 47, 50, 53, 53, 53, 58, 59, 63, 63, 66, 68, 70, 76, 77, 79, 79, 81, 84, 86, 87, 91, 92, 94, 98, 101, 105, 113, 119, 120, 126, 137, 141, 144, 156, 162, 163, 183, 185, 191, 205, 220, 225, 228, 229, 239, 240, 242, 246, 252, 255, 262, 264, 270, 281, 284, 288, 324, 326, 328, 330, 403, 404, 448, 456, 470, 472, 492, 493]}, "(0, ζ, 0)": {"ζ = 0": [0, 0, 0, 40, 44, 44, 45, 52, 53, 54, 54, 56, 62, 65, 69, 75, 79, 80, 84, 84, 85, 85, 88, 89, 91, 92, 96, 101, 103, 109, 113, 118, 118, 126, 136, 138, 148, 148, 156, 169, 185, 186, 191, 206, 223, 227, 229, 231, 233, 239, 240, 247, 255, 258, 260, 266, 268, 282, 282, 285, 324, 328, 329, 333, 401, 405, 451, 456, 467, 481, 487, 489], "ζ = 1/2*": [28, 34, 42, 44, 46, 48, 50, 54, 54, 55, 59, 60, 64, 65, 68, 72, 72, 74, 78, 79, 83, 86, 88, 91, 92, 93, 97, 97, 103, 105, 111, 119, 122, 124, 137, 139, 146, 150, 159, 164, 182, 186, 191, 205, 221, 224, 230, 236, 237, 239, 239, 248, 253, 253, 259, 266, 269, 282, 283, 286, 326, 328, 328, 330, 403, 406, 449, 457, 467, 477, 489, 491], "ζ = 1": [14, 34, 46, 46, 47, 50, 53, 53, 53, 58, 59, 63, 63, 66, 68, 70, 76, 77, 79, 79, 81, 84, 86, 87, 91, 92, 94, 98, 101, 105, 113, 119, 120, 126, 137, 141, 144, 156, 162, 163, 183, 185, 191, 205, 220, 225, 228, 229, 239, 240, 242, 246, 252, 255, 262, 264, 270, 281, 284, 288, 324, 326, 328, 330, 403, 404, 448, 456, 470, 472, 492, 493]}, "(0, 0, ζ)": {"ζ = 0": [0, 0, 0, 40, 44, 44, 45, 53, 54, 54, 54, 56, 65, 69, 74, 75, 75, 79, 82, 84, 85, 86, 88, 89, 91, 94, 96, 97, 108, 109, 113, 116, 118, 118, 134, 138, 145, 148, 156, 169, 185, 186, 188, 206, 223, 227, 230, 233, 234, 239, 241, 247, 255, 258, 260, 266, 268, 282, 282, 285, 324, 325, 328, 335, 401, 405, 456, 459, 467, 474, 488, 489], "ζ = 1/4*": [19, 21, 38, 40, 42, 46, 48, 50, 54, 55, 55, 55, 67, 69, 71, 73, 74, 78, 79, 80, 82, 88, 89, 90, 92, 93, 95, 96, 106, 107, 112, 117, 119, 120, 136, 140, 144, 146, 158, 167, 186, 187, 188, 202, 224, 227, 228, 233, 236, 238, 243, 249, 255, 256, 260, 265, 270, 279, 285, 286, 324, 326, 328, 333, 402, 405, 456, 457, 469, 473, 489, 489], "ζ = 1/2": [33, 33, 35, 35, 48, 48, 51, 51, 54, 54, 56, 56, 70, 70, 72, 72, 74, 74, 78, 78, 85, 85, 88, 88, 92, 92, 94, 94, 105, 105, 115, 115, 120, 120, 139, 139, 144, 144, 163, 163, 188, 188, 192, 192, 226, 226, 230, 230, 237, 237, 249, 249, 252, 252, 263, 263, 274, 274, 286, 286, 326, 326, 329, 329, 404, 404, 456, 456, 472, 472, 489, 489]}}, "density_of_states": {"bin_width_cm-1": 25, "percent_of_modes": [1, 9, 14, 16, 8, 6, 3, 5, 2, 10, 7, 4, 0, 5, 0, 0, 3, 0, 5, 3]}, "mean_frequency_cm-1": 183, "mean_frequency_by_element_cm-1": {"Ba": 64, "Cu": 124, "V": 313, "S": 231}, "debye_temperature_of_the_mean_frequency_K": 351, "widest_gap_cm-1": 66, "branch_groups": [{"branches": 34, "range_cm-1": [0, 127], "kinetic_energy_percent": {"Cu": 35, "Ba": 35, "S": 27}}, {"branches": 6, "range_cm-1": [134, 169], "kinetic_energy_percent": {"S": 47, "Cu": 38, "V": 12}}, {"branches": 4, "range_cm-1": [182, 206], "kinetic_energy_percent": {"S": 57, "V": 22, "Cu": 21}}, {"branches": 16, "range_cm-1": [220, 288], "kinetic_energy_percent": {"S": 84, "Cu": 13}}, {"branches": 4, "range_cm-1": [323, 335], "kinetic_energy_percent": {"S": 81, "Cu": 18}}, {"branches": 2, "range_cm-1": [401, 406], "kinetic_energy_percent": {"S": 98}}, {"branches": 2, "range_cm-1": [448, 459], "kinetic_energy_percent": {"S": 50, "V": 50}}, {"branches": 2, "range_cm-1": [467, 481], "kinetic_energy_percent": {"S": 52, "V": 47}}, {"branches": 2, "range_cm-1": [487, 499], "kinetic_energy_percent": {"V": 51, "S": 49}}], "zero_point_energy_meV_per_atom": 34.1, "vibrational_free_energy_meV_per_atom": {"50 K": 33, "100 K": 28, "200 K": 6, "298 K": -26, "600 K": -167, "1000 K": -413}, "vibrational_entropy_J_per_K_mol_atoms": {"50 K": 6.0, "100 K": 14.4, "200 K": 27.0, "298 K": 35.8, "600 K": 52.4, "1000 K": 65.0}, "isochoric_heat_capacity_J_per_K_mol_atoms": {"50 K": 9.0, "100 K": 15.3, "200 K": 20.9, "298 K": 22.8, "600 K": 24.4, "1000 K": 24.7}, "isochoric_specific_heat_at_298_K_J_per_g_K": 0.387, "mean_on_site_force_constant_N_per_m": {"Ba": 38, "Cu": 79, "V": 376, "S": 127}, "rms_displacement_along_one_axis_at_298_K_Å": null, "rms_displacement_along_one_axis_at_0_K_Å": null, "rms_displacement_by_axis_at_298_K_Å": null}, "ground_state": {"method": "r²SCAN", "program": "dft", "energy_above_hull_meV_per_atom": 23, "magnetic_order": "none"}, "notes_on_the_results": {"notes": ["The zone's boundary is listed only where a wave doubles the cell. The softest mode there has 60% of its kinetic energy on S and 33% on Ba. S moves furthest.", "A mode at Γ or on the zone's boundary is too soft, beside the calculation's noise, to be sure of its frequency or that it's real, so the displacements are unsettled and may be far off, and the sums at 50 to 200 K are less sure than the rest."]}, "run_times": {"this_property": ["r²SCAN single point, 168 runs: from 20 s (24 atoms, 128 k-points) to 2.6 min (48 atoms, 64 k-points) on 16 vCPUs, summing to 4.6 h.", "r²SCAN DFPT permittivity and Born charges with their ground state (24 atoms, 45 k-points, further k-points of its own for the field's response): 69 s on 16 vCPUs (AMD EPYC).", "phonopy, phonon spectrum and thermal properties from given force constants (24 atoms): 10 s on 4 vCPUs (AMD EPYC).", "phonopy, phonon density of states from given force constants (24 atoms): 5 s on 4 vCPUs (AMD EPYC).", "phonopy, phonon dispersion from given force constants (24 atoms): 2 s on 4 vCPUs (AMD EPYC).", "Together these used 74 vCPU-hours."]}}